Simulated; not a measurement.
{"formula": "Sc4CoPt3", "space_group": "I4/mmm", "property": "magnetocrystalline anisotropy and orbital moments", "method": {"name": "r²SCAN with spin–orbit coupling, in the projected form, by second variation, summed by tetrahedra", "program": "dft", "known_error": "On 20 ferromagnetic metals in our tests, given their measured structures and orders, it had the measured easy direction for 16 and the anisotropy constant within a factor of two for 10, but another order can reverse its sign. r²SCAN has no unique form for spins that can tilt. On 60 random magnets with small cells, in the DFT code but with smearing, older PAW data and coarser k-meshes, the spin–orbit part in its multicollinear form, which we trust less, differed from the projected form's by a median of 21%, and had the other sign for 6. In the projected form, second variation came within 10% of self-consistent runs for 56 of the 58 of those that had both."}, "notes": ["With so heavy an element, second variation can be a third off a self-consistent result.", "The anisotropy is for 0 K, and includes the dipolar energy. We haven't tested the orbital moments against measurements.", "An element's sites are numbered as they come in the structure.", "The remaining notes are on the crystal's structure and ground state.", "r²SCAN puts the magnetic metals Cr, Fe and Co too low in energy beside many of their compounds, so one that has been made can seem unstable, most of all where that element is among its competing phases.", "r²SCAN can give a metal moments that are too large, or that the real one lacks, and can choose the wrong order."], "caution": "Some of these results are doubtful; see the notes after them.", "values": {"anisotropy_constant_MJ_per_m3": -0.16, "anisotropy_energy_meV_per_magnetic_atom": -0.13, "easy_plane_at_right_angles_to": "c", "direction_is_clear_of_the_k_point_error": false, "spin_magnetisation_T": 0.11, "orbital_moments_μB": {"spins along c": {"Sc": -0.015, "Co": 0.051, "Pt1": 0.033, "Pt2": 0.007}, "spins along a": {"Sc": -0.012, "Co": 0.051, "Pt1": 0.023, "Pt2": 0.01}}}, "structure": {"cell": {"a": 4.614, "c": 13.042}, "sites": [["Sc", "8g", 0, 0.5, 0.1235], ["Co", "2a", 0, 0, 0], ["Pt", "2b", 0, 0, 0.5], ["Pt", "4e", 0, 0, 0.2385]], "relaxed_in": "r²SCAN", "starting_structure": "a guess, made by putting other elements into another crystal's structure, and relaxing or resizing it with learned potentials"}, "ground_state": {"method": "r²SCAN", "program": "dft", "energy_above_hull_meV_per_atom": 4, "magnetic_order": "ferromagnetic"}, "notes_on_the_results": {"notes": ["Spin–orbit coupling is added to the collinear state by second variation. In r²SCAN the spin moments within atomic spheres are Sc −0.06, Co 1.67, Pt1 0.11, Pt2 0.04 μB.", "The spins come out lying in the plane at right angles to c. Along c they cost 0.135 meV per magnetic atom more, so K = −0.155 MJ/m³, to within about 0.098 from the k-points and how they are summed. K is too near its error, so which direction is easier isn't settled.", "In meV per magnetic atom, the energy along a less that along c is made of −0.102 from spin–orbit coupling in second variation with smearing, −0.030 from removing the smearing and −0.003 from the dipolar fields between the atoms (without a sample's shape). Half the change in each element's spin–orbit energy is Sc +0.007, Co +0.008, Pt −0.049. That splits what two elements cause together equally between them, and would add up to the first part if second order were exact. Here the shares add up to −0.034, which is far from it, so they are at best a rough guide to which element causes the anisotropy.", "Orbital moments are means over a site's atoms, projected on orthogonalised (Löwdin) atomic orbitals, in second variation, and positive where parallel to the atom's spin.", "The anisotropy field 2|K|/M would be 3.50 T, but no field, magnetic hardness or energy product is given as a value, since K's sign isn't settled.", "The dipolar part is summed over the spin density of the run without spin–orbit coupling. It leaves out each atom's field on itself, taking an atom to be all the points that lie nearest to it. With touching spheres as the atoms, it would be −0.002 meV per magnetic atom, in place of −0.003.", "In its projected form, r²SCAN sees the spin density only along the direction that is being tested, so a tilt of the spins away from that direction has no exchange field.", "By the DFT code's own check, second variation's spin–orbit part may be off even in sign, through terms of higher order in the coupling or too coarse a k-mesh.", "The finest k-mesh has 2,048 points. The directions' energies are summed on it by tetrahedra, which have no smearing but converge more slowly with the k-mesh. The density, the spin and orbital moments and the elements' shares have a Gaussian smearing of 0.1 eV. The PAW data and the cutoff, of 627 eV, are the defaults of the DFT code."]}, "run_times": {"this_property": ["r²SCAN single point (8 atoms, 256 k-points, spin-polarised): 45 s on 4 vCPUs (Intel Xeon).", "NumPy and SciPy, dipolar sum over the spin density: 8 s on 4 vCPUs (Intel Xeon).", "r²SCAN single point with force-theorem magnetic anisotropy, continued from the converged state, 2 runs (8 atoms, 256 k-points, spin-polarised): 2.7 min and 7.2 min (2,048-point k-mesh for the non-self-consistent bands) on 4 vCPUs (Intel Xeon).", "Together these used 43 vCPU-minutes."]}}